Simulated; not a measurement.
{"formula": "Sc2TiCo3", "space_group": "Cmmm", "property": "magnetic moments under pressure", "method": {"name": "r²SCAN, from cells of slightly less and more volume with the shape and atoms relaxed, at 0 K", "program": "dft", "known_error": "In our tests of r²SCAN on three strongly magnetic metals, the net moment's fall with pressure was within 12% of the measured one in two of them, but three times too small in YFe₂, and in 29 crystals whose d ln m/d ln V was 1 or more, another meta-GGA found no magnetic order in half, and typically differed by a factor of two in the rest."}, "notes": ["The remaining notes are on the crystal's structure and ground state.", "r²SCAN puts the magnetic metals Cr, Fe and Co too low in energy beside many of their compounds, so one that has been made can seem unstable, most of all where that element is among its competing phases.", "r²SCAN can give a metal moments that are too large, or that the real one lacks, and can choose the wrong order."], "values": {"log_moment_slope_with_log_volume": 1.98, "hydrostatic_bulk_modulus_GPa": 118}, "structure": {"cell": {"a": 4.379, "b": 13.116, "c": 3.075}, "sites": [["Sc", "4i", 0, 0.3335, 0], ["Ti", "2a", 0, 0, 0], ["Co", "2c", 0.5, 0, 0.5], ["Co", "4j", 0, 0.1561, 0.5]], "relaxed_in": "r²SCAN", "starting_structure": "a calculated one from the Alexandria database"}, "ground_state": {"method": "r²SCAN", "program": "dft", "energy_above_hull_meV_per_atom": 7, "magnetic_order": "ferrimagnetic"}, "notes_on_the_results": {"notes": ["With 2% less and more volume (steps of 0.02 in ln V), and the shape and atoms relaxed, in the same magnetic order, the pressure changes by +2.47 and −2.25 GPa, which is a bulk modulus of 118 GPa. Each 1% of volume changes a by 0.33%, b by 0.33% and c by 0.33%.", "The integral of the spin density's size, which is 1.03 μB per atom, changes by −3.93% when squeezed and by +3.98% when stretched, so d ln m/d ln V is 1.98. The net moment changes by +0.005 and −0.006 μB per formula unit."]}, "run_times": {"this_property": ["r²SCAN relaxation in a fixed cell, 6 runs (6 atoms, 972 k-points, spin-polarised): from 12 s (1 step) to 23 s (4 steps) on 16 vCPUs (AMD EPYC), summing to 1.8 min."]}}